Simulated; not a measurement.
{"formula": "K6GaBi3", "space_group": "P2_1/m", "property": "relaxed structure and formation energy", "method": {"name": "r²SCAN+rVV10", "program": "dft"}, "notes": ["A learned potential took the relaxation's first steps, and DFT finished it. No distortion of lower symmetry was looked for, except any that an order of spins or orbitals brings, so the crystal may be unstable against one.", "The values with spin–orbit coupling rest on a further run, with no atom moved. All the others leave it out.", "The hull is built from a list of measured and predicted phases of these elements, in the same method. Most of those were relaxed by a learned potential and then loosely by DFT, which in a few left the potential's cell as it was.", "Without spin–orbit coupling, which lowers free atoms of Tl, Pb, Bi and Po, the cohesive energy is too high.", "A label such as K1 counts that element's sites, in the structure's order.", "The formation energy is relative to bcc K, α-Ga and rhombohedral Bi.", "Our list of phases has no other structure of this formula, so none was compared.", "Its two gaps alone don't show whether spin–orbit coupling has inverted the bands.", "Without spin–orbit coupling, the gap in r²SCAN+rVV10 of a compound of Pb, Bi or Po can be far wider than the real one, as it is in PbTe and Bi₂Te₃.", "With spin–orbit coupling a gap in r²SCAN+rVV10 is usually too narrow, unless the bands are inverted, so it needn't be nearer the real one than the gap without."], "caution": "Some of these results are doubtful; see the notes after them.", "values": {"formation_energy_eV_per_atom": -0.49, "energy_above_hull_meV_per_atom": 0, "cohesive_energy_eV_per_atom": 2.11, "band_gap_eV": 0.27, "gap_is_direct": false, "least_direct_gap_eV": 0.31, "density_g_per_cm3": 4.08, "volume_Å3_per_atom": 37.92, "magnetic_order": "none", "formation_energy_with_spin_orbit_eV_per_atom": -0.486, "band_gap_with_spin_orbit_eV": 0.1, "least_direct_gap_with_spin_orbit_eV": 0.1, "dimensions_of_bonding": 3, "is_polar": false, "nearest_neighbours_Å": {"Ga–Bi": 2.66, "K–K": 3.5, "K–Bi": 3.52, "K–Ga": 3.61}, "neighbours": {"K1": "6 K at 3.63 to 4.51 Å, 6 Bi at 3.80 to 4.27 Å and 2 Ga at 3.97 Å", "K2": "6 K (2 at 3.50, 3 at 3.92 to 3.99 and 1 at 4.51 Å), 6 Bi at 3.76 to 4.17 Å and 3 Ga (2 at 4.03 and 1 at 4.44 Å)", "K3": "4 Bi (2 at 3.52, 1 at 3.54 and 1 at 3.60 Å) and 8 K at 3.80 to 4.48 Å", "K4": "2 Ga at 3.61 Å, 7 K at 3.67 to 4.36 Å and 5 Bi (1 at 3.80 and 4 at 3.88 Å)", "K5": "5 Bi (4 at 3.56 to 3.75 and 1 at 4.26 Å), 7 K at 3.67 to 4.39 Å and 1 Ga at 4.18 Å", "K6": "4 Bi (2 at 3.54, 1 at 3.58 and 1 at 4.05 Å) and 8 K at 3.79 to 4.48 Å", "Ga": "3 Bi (1 at 2.66, 1 at 2.68 and 1 at 2.74 Å) and 6 K (2 at 3.61, 2 at 3.97 and 2 at 4.03 Å)", "Bi1, Bi2 and Bi3": "1 Ga at 2.66 to 2.74 Å and 10 K at 3.52 to 4.27 Å"}, "lowest_mixture_of_other_formulas": [{"formula": "K3Bi", "space_group": "P6_3/mmc", "share_of_atoms": 0.56, "formation_energy_eV_per_atom": -0.507, "structure_is_from": "the Materials Project"}, {"formula": "K2GaBi2", "space_group": "Pnma", "share_of_atoms": 0.3, "formation_energy_eV_per_atom": -0.432, "structure_is_by_analogy": true}, {"formula": "K3Ga2Bi2", "space_group": "Immm", "share_of_atoms": 0.14, "formation_energy_eV_per_atom": -0.407, "structure_is_from": "Alexandria"}], "energy_above_that_mixture_meV_per_atom": -19}, "structure": {"cell": {"a": 10.493, "b": 6.024, "c": 12.209, "beta": 100.71}, "sites": [["K", "2e", 0.044, 0.25, 0.0812], ["K", "2e", 0.0549, 0.25, 0.4526], ["K", "2e", 0.3649, 0.25, 0.9792], ["K", "2e", 0.3741, 0.25, 0.3251], ["K", "2e", 0.4142, 0.25, 0.6303], ["K", "2e", 0.7463, 0.25, 0.2158], ["Ga", "2e", 0.8188, 0.25, 0.7191], ["Bi", "2e", 0.0759, 0.25, 0.7765], ["Bi", "2e", 0.6663, 0.25, 0.8783], ["Bi", "2e", 0.7122, 0.25, 0.5022]], "relaxed_in": "r²SCAN+rVV10", "before_relaxation": {"source": "a guess, made by putting other elements into another crystal's structure, and relaxing or resizing it with learned potentials", "space_group": "P2_1/m", "cell": {"a": 10.654, "b": 6.112, "c": 12.337, "beta": 100.95}, "sites": [["K", "2e", 0.0316, 0.25, 0.0803], ["K", "2e", 0.0608, 0.25, 0.4571], ["K", "2e", 0.36, 0.25, 0.978], ["K", "2e", 0.3706, 0.25, 0.3201], ["K", "2e", 0.4202, 0.25, 0.6273], ["K", "2e", 0.7496, 0.25, 0.2218], ["Ga", "2e", 0.8166, 0.25, 0.7213], ["Bi", "2e", 0.0718, 0.25, 0.7766], ["Bi", "2e", 0.6648, 0.25, 0.8787], ["Bi", "2e", 0.7114, 0.25, 0.5041]]}}, "notes_on_the_results": {"notes": ["With a gap as narrow as this crystal's, r²SCAN+rVV10 can put the wrong valley lowest, as it does in Ge.", "No moments survive from a start with parallel spins.", "The band gap is indirect, from a point near k = (0.33, 0.07, 0.11) to Γ. At their nearest, the two edges' k-points lie 0.23 Å⁻¹ apart. The least direct gap lies at Γ. Here k is in the reciprocal axes of the conventional cell."], "on_the_method": {"known_error": "On compounds with a large volume per atom in our tests, it missed measured formation enthalpies by 0.06 eV per atom and volumes by 1.7% on average. Its competing phases and elements may have used any of our builds. Put on one zero, their energies agreed within 0.13 meV per atom in nine of ten, but about one magnetic run in fifty ended in another state."}}, "run_times": {"relaxation_and_ground_state": ["The learned potential PET-MAD, first guess at the structure, which DFT may not use (20 atoms): 15 s on 4 vCPUs (AMD EPYC).", "r²SCAN+rVV10 single point, 2 runs (20 atoms, spin-polarised): 16 s (12 k-points) and 18 s (18 k-points, light settings) on 16 vCPUs (Intel Xeon).", "r²SCAN+rVV10 single point, 2 runs (20 atoms, 18 k-points): 25 s (light settings) and 28 s on 4 vCPUs (Intel Xeon).", "r²SCAN+rVV10 relaxation, 2 runs (20 atoms): 17 s (54 k-points, 2 steps) and 28 s (24 k-points, 6 steps) on 16 vCPUs (Intel Xeon).", "r²SCAN+rVV10 single point with band energies, 2 runs (20 atoms, 36 k-points): 33 s (bands at 28 k-points) and 38 s (bands at 85 k-points) on 16 vCPUs (Intel Xeon).", "r²SCAN+rVV10+SOC single point with band energies, 2 runs (20 atoms, 18 k-points): 46 s (with a search for the band edges over many further k-points) and 47 s (bands at 14 k-points) on 16 vCPUs (Intel Xeon).", "Together these used 69 vCPU-minutes."]}}